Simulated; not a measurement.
{"formula": "ZnS", "space_group": "P3m1", "property": "effective masses", "method": {"name": "r²SCAN without spin–orbit coupling or phonons, as the bare bands' conductivity masses, averaged over each edge's carriers at 300 K", "program": "The DFT code and BoltzTraP2 26.3.1", "known_error": "In our tests against HSE06 with spin–orbit coupling, r²SCAN's mean masses were 8% off for the electrons of 12 semiconductors and 13% off for the holes of nine, which were mostly too light."}, "notes": ["A carrier's mass is the harmonic mean over directions.", "The distance to the next band is the least at one k-point, among the states within 0.1 eV of the edge.", "Spin–orbit coupling splits a degenerate valence top, and can make the holes' density-of-states mass lighter.", "The remaining notes are on the crystal's structure and ground state.", "The gap in r²SCAN is typically 20 to 30% too narrow, by our tests."], "structure": {"cell": {"a": 3.81, "c": 62.266}, "sites": [["Zn", "1a", 0, 0, 0], ["Zn", "1a", 0, 0, 0.1001], ["Zn", "1a", 0, 0, 0.2501], ["Zn", "1a", 0, 0, 0.4001], ["Zn", "1a", 0, 0, 0.55], ["Zn", "1a", 0, 0, 0.6501], ["Zn", "1a", 0, 0, 0.8], ["Zn", "1b", "1/3", "2/3", 0.05], ["Zn", "1b", "1/3", "2/3", 0.2], ["Zn", "1b", "1/3", "2/3", 0.3001], ["Zn", "1b", "1/3", "2/3", 0.45], ["Zn", "1b", "1/3", "2/3", 0.6], ["Zn", "1b", "1/3", "2/3", 0.75], ["Zn", "1b", "1/3", "2/3", 0.9], ["Zn", "1c", "2/3", "1/3", 0.1501], ["Zn", "1c", "2/3", "1/3", 0.3501], ["Zn", "1c", "2/3", "1/3", 0.5], ["Zn", "1c", "2/3", "1/3", 0.7], ["Zn", "1c", "2/3", "1/3", 0.8499], ["Zn", "1c", "2/3", "1/3", 0.95], ["S", "1a", 0, 0, 0.0375], ["S", "1a", 0, 0, 0.1376], ["S", "1a", 0, 0, 0.2876], ["S", "1a", 0, 0, 0.4375], ["S", "1a", 0, 0, 0.5874], ["S", "1a", 0, 0, 0.6875], ["S", "1a", 0, 0, 0.8375], ["S", "1b", "1/3", "2/3", 0.0876], ["S", "1b", "1/3", "2/3", 0.2375], ["S", "1b", "1/3", "2/3", 0.3376], ["S", "1b", "1/3", "2/3", 0.4875], ["S", "1b", "1/3", "2/3", 0.6376], ["S", "1b", "1/3", "2/3", 0.7875], ["S", "1b", "1/3", "2/3", 0.9375], ["S", "1c", "2/3", "1/3", 0.1875], ["S", "1c", "2/3", "1/3", 0.3876], ["S", "1c", "2/3", "1/3", 0.5375], ["S", "1c", "2/3", "1/3", 0.7375], ["S", "1c", "2/3", "1/3", 0.8874], ["S", "1c", "2/3", "1/3", 0.9875]], "relaxed_in": "r²SCAN", "starting_structure": "a calculated one from the Materials Project"}, "values": {"electron_mass_mₑ": 0.21, "electron_masses_by_direction_mₑ": {"in the ab plane": 0.21, "along c": 0.23}, "electron_density_of_states_mass_mₑ": 0.2, "effective_density_of_conduction_states_at_300_K_per_cm3": 2.3e+18, "conduction_bottom_at": "Γ", "distance_to_the_next_conduction_band_eV": 0.01, "hole_mass_mₑ": 1.4, "hole_masses_by_direction_mₑ": {"in the ab plane": 1.1, "along c": 2.4}, "hole_density_of_states_mass_mₑ": 1.9, "effective_density_of_valence_states_at_300_K_per_cm3": 6.7e+19, "valence_top_at": "Γ", "distance_to_the_next_valence_band_eV": 0.0}, "measured": ["Measured on ZnS (phase not stated): electron mass 0.28 m_e (300 K).", "Measured on ZnS (wurtzite, P63mc): electron mass 0.28 m_e (in the basal plane).", "Measured on ZnS (wurtzite, P63mc): electron mass 0.28 m_e (along c).", "Measured on ZnS (phase not stated): electron mass 0.28 m_e (at Γ).", "Measured on ZnS (wurtzite, P63mc): electron mass 0.27 m_e (in the basal plane).", "Measured on ZnS (hexagonal (C6v)): electron mass 0.28 m_e (single crystal).", "Measured on ZnS (phase not stated): hole mass 0.57 m_e (average weighted mass).", "Measured on ZnS (α, P63mc): hole mass 0.5 m_e (in the basal plane).", "Measured on ZnS (wurtzite, P63mc): hole mass 1.4 m_e (along c).", "Measured on ZnS (phase not stated): hole mass 0.58 m_e.", "Measured on ZnS (hexagonal): hole mass 0.49 m_e (in the basal plane, heavy hole).", "Measured on ZnS (P63mc): hole mass 1.4 m_e (along c, top).", "Measured on ZnS (phase not stated): hole mass 0.58 m_e (300 K, zincblende and wurtzite not distinguished)."], "ground_state": {"method": "r²SCAN", "program": "dft", "energy_above_hull_meV_per_atom": 0, "magnetic_order": "none"}, "notes_on_the_results": {"notes": ["Two bands meet at the valence top, to within 5 meV."]}, "run_times": {"this_property": ["r²SCAN single point with band energies, 8 runs (40 atoms, 36 k-points): from 29 s (bands at 43 k-points) to 6.2 min (bands at 160 k-points) on 16 vCPUs, summing to 17 min.", "BoltzTraP2, band interpolation and Boltzmann transport (40 atoms, 29 bands, 134 irreducible k-points): 31 s on 4 vCPUs (Intel Xeon).", "Together these used 4.5 vCPU-hours."]}}